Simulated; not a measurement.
{"formula": "BiZrSbO6", "space_group": "P-31c", "property": "orbital make-up of the electronic states", "method": {"name": "r²SCAN, with Löwdin's projections of the states", "program": "our DFT code", "known_error": "In our tests on 61 crystals, our DFT code and VASP agreed within 0.05 eV on a centre and 1 point on a share nine times in ten, but another choice of orbitals often changes a share by 10 to 60% of itself, and typically moves a centre by 0.1 eV, or by 0.3 for an early metal's d and 0.7 for a metal's p."}, "notes": ["Our DFT code projects the states on free atoms' orbitals, made orthogonal by Löwdin's method, and our own script averages over energy, so counts and shares are approximate.", "A shell's centre is the mean energy of the middle 80% of its filled states, over all its element's atoms, and its marks are the means around their 10% and 90% points. Its count includes its share of the bonds, so a formally empty shell has one too.", "What a shell has below the lowest energy that is counted, as in the 2s bands of N, O and F, is left out, so its count can be short.", "Energies are from the valence-band top, and states are counted down to −12 eV, or −17 for Bi 6s and Sb 5s. A shell may have gaps between its marks, so its centre is a mean and needn't be a level. Weight in a distant band can pull a mark far out, and the centre too.", "The shares of the highest filled and the lowest empty state are means over any states that are degenerate with them. Those within 0.3 eV can differ, since a flatter band nearby can outweigh that state.", "The rest of the states lies in shells that aren't named, such as most elements' outer s, or in no orbital, as between the atoms. Most metals' empty p shells aren't projected on, so their neighbours' counts and shares take in part of that weight.", "These states are calculated without spin–orbit coupling, which would split Bi 6p and Sb 5p.", "The remaining notes are on the crystal's structure and ground state.", "With spin–orbit coupling a gap in r²SCAN is usually too narrow, so it needn't be nearer the real one than the gap without."], "structure": {"cell": {"a": 5.432, "c": 9.808}, "sites": [["Bi", "2b", 0, 0, 0], ["Zr", "2c", "1/3", "2/3", 0.25], ["Sb", "2d", "2/3", "1/3", 0.25], ["O", "12i", 0.0157, 0.3717, 0.6389]], "relaxed_in": "r²SCAN", "starting_structure": "a calculated one from the Alexandria database"}, "values": {"filled_shells": {"Bi 6s": {"electrons_per_atom": 1.8, "centre_eV": -8.46, "lower_mark_eV": -10.2, "upper_mark_eV": -0.9}, "Bi 6p": {"electrons_per_atom": 1.2, "centre_eV": -4.23, "lower_mark_eV": -6.1, "upper_mark_eV": -2.6}, "Zr 4d": {"electrons_per_atom": 1.7, "centre_eV": -3.75, "lower_mark_eV": -5.9, "upper_mark_eV": -1.9}, "Sb 5s": {"electrons_per_atom": 0.7, "centre_eV": -8.24, "lower_mark_eV": -9.5, "upper_mark_eV": -6.7}, "Sb 5p": {"electrons_per_atom": 1.0, "centre_eV": -5.14, "lower_mark_eV": -5.8, "upper_mark_eV": -3.4}, "O 2p": {"electrons_per_atom": 5.0, "centre_eV": -2.93, "lower_mark_eV": -5.8, "upper_mark_eV": -1.3}}, "shares_within_0.3_eV_of_the_valence_band_top_percent": {"O 2p": 79, "Bi 6s": 16, "Sb 5p": 1, "Bi 6p": 1, "Zr 4d": 1, "the rest": 3}, "shares_within_0.3_eV_of_the_conduction_band_bottom_percent": {"Zr 4d": 28, "Bi 6p": 22, "Sb 5s": 20, "O 2p": 12, "the rest": 18}, "shares_of_the_highest_filled_state_percent": {"O 2p": 81, "Bi 6s": 16, "Sb 5p": 1, "the rest": 3}, "shares_of_the_lowest_empty_state_percent": {"Zr 4d": 28, "Bi 6p": 24, "Sb 5s": 20, "O 2p": 10, "the rest": 19}}, "ground_state": {"method": "r²SCAN", "program": "our DFT code", "energy_above_hull_meV_per_atom": 89, "magnetic_order": "none"}, "notes_on_the_results": {"notes": ["The remaining notes are on the crystal's structure and ground state.", "Without spin–orbit coupling, a wide gap in r²SCAN of an oxide of Bi is typically within about 10% of the measured edge of absorption."]}, "run_times": {"this_property": ["Our DFT code, r²SCAN single point with density of states (18 atoms, 108 k-points, 864-point k-mesh for the density of states): 32 s on 16 vCPUs (AMD EPYC)."]}}